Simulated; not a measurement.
{"formula": "NiS6F2", "space_group": "C2/m", "property": "magnetic ground state among collinear orders", "method": {"name": "r²SCAN+rVV10", "program": "dft", "known_error": "On insulators without a U in our tests, it told rightly whether a magnet has a net moment or is an antiferromagnet in 124 of 135, missed measured ordered moments by 0.4 μB on average, and gave an order to 9 of 22 that really have none. Its competing phases and elements may have used any of our builds. Put on one zero, their energies agreed within 0.13 meV per atom in nine of ten, but about one magnetic run in fifty ended in another state."}, "notes": ["The moments are spins alone, and a site's is that within a sphere whose radius is about 0.4 of its atom's shortest bond.", "A label such as S1 counts that element's sites, in the structure's order.", "Without a U, the gap in r²SCAN+rVV10 of a compound with moments on an open d shell can be several times too narrow."], "caution": "Some of these results are doubtful; see the notes after them.", "structure": {"cell": {"a": 8.356, "b": 10.704, "c": 3.475, "beta": 92.2}, "sites": [["Ni", "2a", 0, 0, 0], ["S", "4i", 0.2809, 0, 0.1286], ["S", "8j", 0.1111, 0.3466, 0.1308], ["F", "4h", 0, 0.1131, 0.5]], "relaxed_in": "r²SCAN+rVV10", "starting_structure": "a calculated one from the Alexandria database"}, "values": {"magnetic_order": "antiferromagnetic", "kind_of_order_is_decided_in_this_method": true, "net_moment_μB_per_formula_unit": 0.0, "site_moments_μB": {"Ni": [1.63, -1.63], "S1": [0.03, -0.03]}, "list_of_orders": [{"order": "the ground state's order (spins opposed in all of the Ni–Ni pairs at 3.47 Å and half at 6.79 Å)", "energy_meV_per_magnetic_atom": -12.6}, {"order": "spins opposed in all of the Ni–Ni pairs at 3.47 Å and all at 6.79 Å", "energy_meV_per_magnetic_atom": -11.5}, {"order": "spins opposed in all of the Ni–Ni pairs at 3.47 Å and none at 6.79 Å", "energy_meV_per_magnetic_atom": -10.6}, {"order": "spins opposed in half of the Ni–Ni pairs at 3.47 Å and all at 6.79 Å", "energy_meV_per_magnetic_atom": -5.9}, {"order": "parallel spins", "energy_meV_per_magnetic_atom": 0}]}, "ground_state": {"method": "r²SCAN+rVV10", "program": "dft", "energy_above_hull_meV_per_atom": 212}, "notes_on_the_results": {"notes": ["By their coarse meshes of k-points, the list's energies can be several meV off.", "Spins are opposed in all of the Ni–Ni pairs at 3.47 Å. The spins form alternating (1 1 −1) layers, 3.1 Å apart.", "This is the lowest state found from 13 collinear starts. The list's distances and energies, per Ni, are from rougher runs with fewer k-points, on the structure relaxed from parallel spins. With the two compared states relaxed and with the full k-points, this state lies 13.0 meV per Ni below parallel spins. The list leaves out further states, from −5.6 up."]}}